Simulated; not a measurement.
{"formula": "Ag2In2GeS6", "space_group": "Cc", "property": "second-order optical susceptibility", "method": {"name": "r²SCAN perturbation theory to third order, for the electrons at low frequency with the ions held", "program": "The DFT code, with our own scripts for the figures over directions", "known_error": "In our tests on CdTe, ZnGeP₂, GaAs and ZnO, whose gaps in r²SCAN are under 1.5 eV, the largest entries were 1.2, 1.2, 1.35 and 3.2 times those measured with infrared light (ZnO's by Zu et al., arXiv:2304.14532), and a smaller entry was far rougher."}, "notes": ["The response has local fields but no excitons, and keeps r²SCAN's own gap, which is about 1.4 eV on its k-mesh, though a mesh can miss the band edges.", "d is half of χ⁽²⁾, in Voigt's notation with x along a, y along b and z normal to both. Symmetry, and Kleinman's at low frequency, gives the entries that aren't listed, and all change sign in the inverted crystal.", "A powder's d is Kurtz and Perry's root mean square over orientations, which ignores phase matching. The largest d is a size, without its sign.", "The remaining notes are on the crystal's structure and ground state.", "r²SCAN puts Cu's and Ag's filled d levels too high, so such a compound's gap is typically 0.6 to 1.1 eV too narrow, and can close."], "caution": "The crystal's structure or ground state is in some doubt; see the notes after the results.", "values": {"powder_d_pm_per_V": 6.82, "largest_d_with_pump_and_harmonic_polarised_alike_pm_per_V": 8.15, "light_polarised_for_that_d": "at θ = 50° from z and φ = 112° from x", "d_pm_per_V": {"d32": 7.18, "d11": 6.02, "d13": -5.91, "d31": 3.6, "d33": -2.07, "d12": 1.9}, "refractive_indices_for_light_polarised": {"along b": 2.405, "at θ = 53° from z and φ = 0° from x": 2.462, "at θ = 37° from z and φ = 180° from x": 2.483}, "miller_ratio_pm_per_V": 0.054}, "structure": {"cell": {"a": 12.338, "b": 7.255, "c": 12.313, "beta": 109.51}, "sites": [["Ag", "4a", 0, 0.0888, 0], ["Ag", "4a", 0.1991, 0.2845, 0.6499], ["In", "4a", 0.0192, 0.4062, 0.3017], ["In", "4a", 0.3398, 0.0652, 0.9984], ["Ge", "4a", 0.2724, 0.235, 0.2431], ["S", "4a", 0.0085, 0.2613, 0.4812], ["S", "4a", 0.1985, 0.0065, 0.8007], ["S", "4a", 0.2005, 0.2579, 0.0542], ["S", "4a", 0.2207, 0.4841, 0.3175], ["S", "4a", 0.3929, 0.2243, 0.6142], ["S", "4a", 0.4608, 0.2405, 0.2961]], "relaxed_in": "r²SCAN", "starting_structure": "a calculated one from the Materials Project"}, "ground_state": {"method": "r²SCAN", "program": "dft", "energy_above_hull_meV_per_atom": 0, "magnetic_order": "none"}, "notes_on_the_results": {"notes": ["Miller's ratio is the powder's d over the cube of the mean linear susceptibility. The run bounds its own numerical error at 0.02 pm/V in an entry of d.", "The remaining notes are on the crystal's structure and ground state.", "Learned potentials relaxed some other structures of this formula and put them higher, and DFT didn't calculate them, so one may still be lower."]}, "run_times": {"this_property": ["r²SCAN DFPT Raman tensors and χ⁽²⁾ with their ground state (22 atoms, 32 k-points, 144-point k-mesh for the density and further k-points of its own for the field's response): 23 min on 16 vCPUs (Intel Xeon)."]}}